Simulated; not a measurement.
{"formula": "Fr2KAmCl6", "space_group": "Fm-3m", "property": "magnetic ground state among collinear orders", "method": {"name": "r²SCAN+rVV10", "program": "dft", "known_error": "On compounds of Ce, Yb and the actinides in our tests, it told rightly whether a magnet has a net moment or is an antiferromagnet in 29 of 41, and gave moments to 30 of 43 that have no magnetic order."}, "notes": ["The moments are spins alone, and a site's is that within a sphere whose radius is about 0.4 of its atom's shortest bond.", "The values with spin–orbit coupling rest on a further run, with no atom moved and the spins started along c. All the others leave it out.", "Nearly all the compounds of Am and Fr from which the hull is built are copies of like elements' compounds, so a missing competing phase is likelier than usual.", "A partly filled 5f shell has several states in r²SCAN, and a calculation can end in one that is up to 0.1 eV per atom above the lowest, with another gap and another ranking of the magnetic orders. In our tests against measurement, r²SCAN bound trivalent americium too weakly, by about 0.8 eV for each Am atom, and tetravalent by 0.4. So it can make americium divalent where it really isn't.", "The moments on americium are the spins alone, without the orbital moment. In trivalent americium, the usual kind, the orbital moment cancels the spin, so americium may really have no moment.", "r²SCAN puts the filled 5f levels of americium too high and the empty ones too low, so the real gap may be much wider than r²SCAN's, as it was by 1.5 to 2 eV in our tests of three dioxides.", "With spin–orbit coupling a gap in r²SCAN+rVV10 is usually too narrow, so it needn't be nearer the real one than the gap without."], "caution": "Some of these results are doubtful; see the notes after them.", "structure": {"cell": {"a": 11.238}, "sites": [["Fr", "8c", 0.25, 0.25, 0.25], ["K", "4a", 0, 0, 0], ["Am", "4b", 0.5, 0.5, 0.5], ["Cl", "24e", 0.2609, 0, 0]], "relaxed_in": "r²SCAN+rVV10", "starting_structure": "a guess, made by putting other elements into another crystal's structure, with its cell estimated from like compounds, by learned potentials and a fit to DFT's volumes"}, "values": {"magnetic_order": "ferromagnetic", "kind_of_order_is_decided_in_this_method": false, "net_moment_μB_per_formula_unit": 6.0, "magnetisation_T": 0.2, "site_moments_μB": {"Am": 5.71}, "with_spin_orbit": {"sizes_of_spin_moments_μB": {"Am": 5.52}, "net_spin_moment_μB_per_formula_unit": 5.83}, "without_it_on_the_same_k_points": {"sizes_of_spin_moments_μB": {"Am": 5.71}, "net_spin_moment_μB_per_formula_unit": 6.0}, "list_of_orders_from_another_structure_or_filling": [{"order": "parallel spins", "energy_meV_per_magnetic_atom": 0}, {"order": "spins opposed in 1/3 of the Am–Am pairs at 7.89 Å", "energy_meV_per_magnetic_atom": 0.2}, {"order": "spins opposed in all of the Am–Am pairs at 7.89 Å", "energy_meV_per_magnetic_atom": 0.4}]}, "ground_state": {"method": "r²SCAN+rVV10", "program": "dft", "energy_above_hull_meV_per_atom": 12}, "notes_on_the_results": {"notes": ["By their coarse meshes of k-points, the list's energies can be several meV off.", "The runs in the list of orders had another structure, spin state or filling of the orbitals than the ground state, so their energies don't measure the coupling of its spins.", "The magnetic order is undecided, since the lowest states are too close to rank with confidence. One of them has opposed spins and no net moment, and the values are for another. The spins lie 7.9 Å or more apart and hardly couple, so they would be paramagnetic at all but the lowest temperatures.", "This is the lowest state found from ten collinear starts. The list's distances and energies, per Am, are from rougher runs with fewer k-points, on one structure close to the final one. With the two compared states relaxed and with the full k-points, the best other state lies 0.1 meV per Am higher. In the rougher runs, an opposed order at +0.4 meV per Am has a gap in r²SCAN+rVV10 that is 0.09 eV wider than parallel spins'.", "Parallel spins gain 273 meV per Am on leaving the crystal's symmetry, under which the electrons share a degenerate level's orbitals equally. That comes from filling some of those orbitals rather than others, together with the distortion, and mostly from the filling if the atoms hardly move.", "Spin–orbit coupling, which the search of orders leaves out, splits an f shell's levels by itself, so the real crystal may gain nothing by distorting.", "A distortion to a lower symmetry strains the crystal by up to 1.5%, which is averaged out in the structure that is given."]}}